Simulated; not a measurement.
{"formula": "PbFePtO6", "space_group": "P-3", "property": "band gap", "method": {"name": "HSE06, without phonons or spin–orbit coupling", "program": "dft", "known_error": "In our tests on 44 magnetic insulators of 3d metals, HSE06 missed the measured gap, mostly an edge of absorption, by 0.7 eV on average, and was usually too wide."}, "notes": ["Spin–orbit coupling, which is left out, may narrow or close this gap.", "In our tests on 186 insulators with lead, it took 0.3 eV off the gap in the median, and up to 1.4.", "HSE06's band edges were sought on its k-mesh, at points where the ground state's bands lie at or near their edges, and where its own levels pointed to a narrower gap. So a place that symmetry doesn't fix is usually taken from those bands, and is only rough.", "HSE06 can hold up moments and open a false gap in a compound that is really a metal, as many with one d electron or a mixed valence are.", "HSE06 with spin–orbit coupling isn't set up here for magnets.", "Coordinates of k are in the reciprocal axes of the conventional cell.", "The remaining notes are on the crystal's structure and ground state.", "The ground state's two gaps alone don't show whether spin–orbit coupling has inverted the bands.", "r²SCAN can choose the wrong magnetic order, or give one to a crystal that really has none."], "caution": "The crystal's structure or ground state is in some doubt; see the notes after the results.", "values": {"band_gap_eV": 0.96, "gap_type": "indirect", "valence_top_at": "A", "conduction_bottom_at": "near k = (0.67, −0.33, 0.19)", "least_direct_gap_eV": 1.38, "least_direct_gap_at": "near k = (0.67, −0.33, 0.19)", "band_gap_with_spin_orbit_eV": null}, "structure": {"cell": {"a": 5.085, "c": 9.741}, "sites": [["Pb", "1a", 0, 0, 0], ["Pb", "1b", 0, 0, 0.5], ["Fe", "2d", "1/3", "2/3", 0.2426], ["Pt", "2d", "1/3", "2/3", 0.7641], ["O", "6g", 0.0189, 0.3676, 0.1306], ["O", "6g", 0.0189, 0.6298, 0.3445]], "relaxed_in": "r²SCAN", "starting_structure": "a calculated one from the Alexandria database"}, "ground_state": {"method": "r²SCAN", "program": "dft", "energy_above_hull_meV_per_atom": 51, "band_gap_eV": 0.26, "band_gap_with_spin_orbit_eV": 0.08, "magnetic_order": "antiferromagnetic"}, "notes_on_the_results": {"notes": ["The remaining notes are on the crystal's structure and ground state.", "The crystal's relaxation began in space group P-31c with 18 atoms in the primitive cell, and didn't keep that symmetry.", "Against the structure on which the magnetic orders were first compared, the lowest one's relaxation strains the crystal by up to 2.5% and shifts atoms by up to 0.15 Å."]}, "run_times": {"this_property": ["HSE06 single point with band energies (18 atoms, 36 k-points, bands at 6 k-points, spin-polarised): 2.2 min on 16 vCPUs (Intel Xeon).", "PBEsol+U single point (18 atoms, 12 k-points, spin-polarised): 21 s on 4 vCPUs (Intel Xeon).", "HSE06 single point (18 atoms, 36 k-points, spin-polarised): 39 s on 16 vCPUs (Intel Xeon).", "Together these used 47 vCPU-minutes."]}}